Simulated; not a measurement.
{"formula": "CsLiNp2Te4", "space_group": "Cmcm", "property": "electric field gradients and quadrupole couplings", "method": {"name": "r²SCAN+rVV10", "program": "dft", "known_error": "In our tests on 74 crystals, none a known magnet or with a U, 83 quadrupole couplings lay typically 10% from the measured ones, but small ones can be far off, and in four salts with nearly degenerate d orbitals Fe's Mössbauer splittings were mostly 1.6 to 3 times too large."}, "notes": ["The gradients are for atoms at rest. Vzz is the tensor's principal value of largest size. A coupling is the size of eQVzz/h, for the isotope's tabulated quadrupole moment Q (Stone, IAEA, INDC(NDS)-0833, 2021). A site's number counts its element's sites in the structure's order.", "Spin–orbit coupling is left out, which can move the gradients at and beside Np and Te. In our tests it moved some heavy elements' by next to nothing, and Bi's in Bi₂Se₃ by over half.", "The gradients are those of the magnetic state, whose order, uneven filling of the orbitals or slight distortion can give a site a gradient or an asymmetry that the structure's symmetry forbids. Where it makes a site's atoms differ, the largest is given. An NQR line leaves out the hyperfine field of that order, which would split it.", "The remaining notes are on the crystal's structure and ground state.", "A partly filled 5f shell has several states in r²SCAN, and a calculation can end in one that is up to 0.1 eV per atom above the lowest, with another gap and another ranking of the magnetic orders.", "The ground state's moments on neptunium are the spins alone, without the orbital moments that spin–orbit coupling brings. The real moments on neptunium, and their order, may be quite different, or they may vanish.", "Spin–orbit coupling, which is left out, splits the 5f bands of neptunium, and may change the band gap markedly.", "With moments on an open 5f shell, the gap in r²SCAN+rVV10 was typically one to two thirds of HSE06's in our tests, both without spin–orbit coupling, which may narrow them.", "r²SCAN+rVV10 can choose the wrong magnetic order, or give one to a crystal that really has none."], "caution": "Some of these results are doubtful; see the notes after them.", "values": {"sites": {"Cs": {"Vzz_1e21_V_per_m2": -2.25, "asymmetry": 0.7, "isotope": "133Cs", "quadrupole_coupling_size_MHz": 0.186, "highest_NQR_line_MHz": 0.038}, "Li": {"Vzz_1e21_V_per_m2": -0.051, "asymmetry": 0.18, "Vzz_axis": "along a", "isotope": "7Li", "quadrupole_coupling_size_MHz": 0.049, "highest_NQR_line_MHz": 0.025}, "Np": {"Vzz_1e21_V_per_m2": null}, "Te1": {"Vzz_1e21_V_per_m2": -6.24, "asymmetry": 0.73}, "Te2": {"Vzz_1e21_V_per_m2": -3.41, "asymmetry": 0.36}, "Te3": {"Vzz_1e21_V_per_m2": 3.03, "asymmetry": 0.9}}}, "structure": {"cell": {"a": 4.61, "b": 15.512, "c": 15.969}, "sites": [["Cs", "4c", 0, 0.1093, 0.25], ["Li", "4c", 0, 0.8321, 0.25], ["Np", "8f", 0, 0.367, 0.0607], ["Te", "4a", 0, 0, 0], ["Te", "4c", 0, 0.4233, 0.25], ["Te", "8f", 0, 0.2626, 0.6077]], "relaxed_in": "r²SCAN+rVV10", "starting_structure": "a calculated one from the Alexandria database"}, "ground_state": {"method": "r²SCAN+rVV10", "program": "dft", "energy_above_hull_meV_per_atom": 0, "magnetic_order": "antiferromagnetic", "kind_of_order_is_decided_in_this_method": false}, "notes_on_the_results": {"notes": ["In 10²¹ V/m², Vzz comes out as +5.83 (asymmetry 0.50) at Np. That isn't given as a value, since the f shell may be partly filled, and this calculation can't be relied on for which of its orbitals are filled.", "Where the asymmetry is near 1, Vzz's sign and axis say little.", "The remaining notes are on the crystal's structure and ground state.", "The magnetic order is undecided, since the states that were compared may fill their orbitals differently."]}, "run_times": {"this_property": ["r²SCAN+rVV10 single point with electric field gradients (32 atoms, 40 k-points, spin-polarised): 29 min on 16 vCPUs (Intel Xeon)."]}}